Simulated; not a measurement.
{"formula": "Na5Pr4Ge4O16F", "space_group": "I-4", "property": "electronic permittivity and Born charges", "method": {"name": "HSE06 perturbation theory, with the ions held, on the structure from r²SCAN", "program": "our DFT code", "known_error": "In our tests of HSE06 on 19 crystals without moments, the electronic permittivity was typically 2% from the measured one, and at worst 35% too low, but no tested crystal had 4f in the core."}, "notes": ["The indices and the reflectance, at normal incidence, hold well below the gap and above the vibrations, and the polarisability is by Clausius and Mossotti's relation. A single permittivity is a mean over directions, and the single index and the reflectance follow from the mean electronic permittivity. The principal indices are listed lowest first, and the birefringence is their spread.", "Tensors have x along a and y in the plane of a and b, and a Born tensor is that of the atom at its site's listed position, with a row for each direction of the field. An element's sites are numbered in the structure's order.", "The structure's stability wasn't tested in HSE06.", "The remaining notes are on the crystal's structure and ground state.", "Pr is calculated as trivalent, with its 4f electrons held in the core, so their moment and levels are left out. Its PAW file is pslibrary's, regenerated with an added f projector that was set by agreement with VASP.", "Pr's filled 4f level can really lie above the anions' bands, and narrow the gap greatly.", "The gap in r²SCAN is usually too narrow, unless a real 4f level lies inside it."], "values": {"electronic_permittivity": 3.06, "refractive_index": 1.75, "principal_refractive_indices": [1.741, 1.741, 1.763], "birefringence": 0.022, "reflectance_below_the_gap": 0.074, "electronic_polarisability_Å3_per_formula_unit": 40.8, "electronic_permittivity_tensor": [[3.03, 0, 0], [0, 3.03, 0], [0, 0, 3.11]], "born_charges_e": [{"site": "Na1", "mean": 1.14, "tensor": [[1.15, 0.03, 0], [-0.03, 1.15, 0], [0, 0, 1.11]]}, {"site": "Na2", "mean": 1.16, "tensor": [[1.23, 0.04, -0.01], [0.05, 1.19, 0.01], [-0.02, 0, 1.07]]}, {"site": "Pr", "mean": 3.84, "tensor": [[4.26, -0.19, -0.2], [-0.17, 3.48, -0.01], [-0.15, -0.08, 3.77]]}, {"site": "Ge", "mean": 2.98, "tensor": [[2.83, 0.41, 0.03], [0.37, 2.65, 0.15], [-0.1, -0.05, 3.46]]}, {"site": "O1", "mean": -2.09, "tensor": [[-2.39, -0.02, -0.63], [-0.02, -1.36, -0.44], [-0.54, -0.43, -2.53]]}, {"site": "O2", "mean": -2.03, "tensor": [[-2.19, -0.16, 0.37], [-0.09, -1.39, 0.39], [0.37, 0.45, -2.49]]}, {"site": "O3", "mean": -1.8, "tensor": [[-1.92, -0.13, 0], [-0.14, -2.11, -0.13], [0.03, -0.17, -1.38]]}, {"site": "O4", "mean": -1.97, "tensor": [[-1.89, 0.3, 0.41], [0.22, -2.08, 0.04], [0.43, -0.01, -1.93]]}, {"site": "F", "mean": -1.48, "tensor": [[-1.74, -0.06, 0], [0.06, -1.74, 0], [0, 0, -0.96]]}]}, "structure": {"cell": {"a": 12.128, "c": 5.711}, "sites": [["Na", "2a", 0, 0, 0], ["Na", "8g", 0.0868, 0.3953, 0.4741], ["Pr", "8g", 0.116, 0.8177, 0.4743], ["Ge", "8g", 0.1018, 0.248, 0.9895], ["O", "8g", 0.0351, 0.2195, 0.7236], ["O", "8g", 0.0458, 0.1723, 0.2205], ["O", "8g", 0.1061, 0.3902, 0.0445], ["O", "8g", 0.2039, 0.7618, 0.0748], ["F", "2b", 0, 0, 0.5]], "relaxed_in": "r²SCAN", "starting_structure": "a calculated one from the Materials Project"}, "ground_state": {"method": "r²SCAN", "program": "our DFT code", "energy_above_hull_meV_per_atom": 3, "magnetic_order_without_4f_moments": "none"}, "run_times": {"this_property": ["Our DFT code, HSE06 single point (30 atoms, 3×3×3 k-mesh): 1.9 min on 16 vCPUs (AMD EPYC).", "Our DFT code, HSE06 DFPT permittivity and Born charges with their ground state (30 atoms, 3×3×3 k-mesh): 16 min on 32 vCPUs (Intel Xeon).", "Together these used 9.0 vCPU-hours."]}}